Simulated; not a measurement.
{"formula": "CrNiRh2", "space_group": "I4/mmm", "property": "optical response and colour of a metal", "method": {"name": "r²SCAN", "program": "dft", "known_error": "In our tests on 21 metals, its reflectance near 633 nm missed the measured one by 4 percentage points in the median, but by 19 to 28 in copper, TiN and AuAl₂, and in an earlier test by 38 in VN."}, "notes": ["The spectrum is that of independent particles, without local fields or spin–orbit coupling. The free electrons' damping isn't calculated, but taken as 0.1 eV. The transitions between bands are smeared by 0.1 eV, and their lifetimes, which would smooth peaks and dips, are left out.", "A reflectance is a flat surface's at normal incidence, and the colour is that of its mirror reflection in daylight. They and ε are means over polarisations. The film is free-standing and has that mean ε, and the sunlight is AM1.5G. The sphere is far smaller than the wavelength, and a value for a range is a mean over photon energy.", "These are the figures of the magnetic order that is given, and can change much with that order. The plasma energy and colour can be far off if the moments are false.", "The lowest plasmon is taken as the first energy at which ε₁ rises through zero with an ε₂ under 2, or under 5 if that zero is sharp. The strongest peak of energy loss can lie far higher. Over 8 eV ε₁ often grazes zero, so the plasmon can be many eV wide, and another zero could have counted. Its energy hasn't been tested against measurement.", "The remaining notes are on the crystal's structure and ground state.", "r²SCAN puts the magnetic metals Cr, Fe and Co too low in energy beside many of their compounds, so one that has been made can seem unstable, most of all where that element is among its competing phases.", "r²SCAN can give a metal moments that are too large, or that the real one lacks, and can choose the wrong order."], "caution": "The crystal's structure or ground state is in some doubt; see the notes after the results.", "values": {"unscreened_plasma_energy_of_free_electrons_eV": 5.32, "polarisation_of_plasmon_and_onset": "across c", "lowest_plasmon_eV": 9.15, "interband_onset_eV": null, "reflectance_percent": {"450 nm": 64, "550 nm": 65, "633 nm": 69, "650 nm": 70}, "permittivity_at_633_nm": {"ε1": -14, "ε2": 25}, "interband_ε2": {"0.5 eV": 154, "0.75 eV": 94, "1 eV": 65, "1.25 eV": 46, "1.5 eV": 36, "2 eV": 24, "3 eV": 18, "5 eV": 6.3}, "plasmonic_quality_−ε1/ε2_at_633_nm": 0.56, "colour_CIELAB": {"L*": 85, "a*": 1, "b*": 2, "C*": 2}, "sunlight_absorbed_by_an_opaque_piece_percent": 27, "daylight_through_a_10_nm_film_percent": 16, "width_of_hyperbolic_range_eV": null, "absorption_of_a_small_sphere_in_water_um2_per_um3": {"400 to 700 nm": 11, "700 to 1350 nm": 2.6}, "mean_interband_ε2_from_800_to_2500_nm": 72}, "structure": {"cell": {"a": 3.772, "c": 7.216}, "sites": [["Cr", "2a", 0, 0, 0], ["Ni", "2b", 0, 0, 0.5], ["Rh", "4d", 0, 0.5, 0.25]], "relaxed_in": "r²SCAN", "starting_structure": "a calculated one from the Alexandria database"}, "ground_state": {"method": "r²SCAN", "program": "dft", "energy_above_hull_meV_per_atom": 59, "magnetic_order": "antiferromagnetic", "kind_of_order_is_decided_in_this_method": false}, "notes_on_the_results": {"notes": ["The free electrons' plasma energy is 5.32 eV (5.6 across c and 4.6 along c). The plasmon is given for light polarised across c, where the crystal conducts best. With the transitions between bands, the lowest plasmon lies at 9.15 eV, where that polarisation's ε₁ rises through zero and ε₂, with the free electrons' part, is 1.9.", "For light polarised across c, the ε₂ of the transitions between bands is already over 1 at 0.3 eV, the lowest energy that is looked at, so no onset is given. A clear window, in which it stays under 1 just above the plasmon, is looked for only where the plasmon lies under 5 eV.", "At 633 nm, depending on the polarisation, the reflectance runs from 65 to 72%, a contrast of 7 points.", "The absorption of a small sphere of it in water has no strong, clear peak between 0.5 and 5 eV, but rises to 81 μm² per μm³ by 5 eV. The sphere's plasmon needs ε₁ near −3.5 and a small ε₂.", "Between 0.3 and 8 eV, ε₁ has opposite signs for two polarisations over no range that is 0.05 eV wide, so it isn't hyperbolic.", "The order of its spins splits polarisations that the structure makes alike, so its contrast between polarisations and any hyperbolic range may owe something to that order, and aren't given as values.", "The remaining notes are on the crystal's structure and ground state.", "The magnetic order is undecided, since the lowest states are too close to rank with confidence."]}, "run_times": {"this_property": ["r²SCAN single point with independent-particle optics (8 atoms, 2,400 k-points, 1,200-point k-mesh for the optics, 142 bands, k·p interpolation between the k-points, spin-polarised): 3.8 min on 16 vCPUs (Intel Xeon)."]}}